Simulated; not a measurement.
{"material": "ScAl₃ on 4H-SiC(000-1)", "family": "contacts to silicon carbide", "design": {"semiconductor": "4H-SiC", "face": "(000-1)", "contact": "ScAl3"}, "name": "ScAl₃ on 4H-SiC(000-1)", "semiconductor": "4H-SiC", "semiconductor_face": "(000-1)", "contact": "ScAl3", "contact_structure": "Cu₃Au type", "contact_space_group": "Pm-3m", "spin": "none, so any magnetic order is left out", "terminating_element": null, "segregated_element": null, "method": "Periodic cells of alternating semiconductor and contact, each with two interfaces and its own orientation of the contact, which takes the strain. The learned potential PET-MAD chose each cell's endings and arrangement. Our DFT code then relaxed all but the semiconductor's middle in r²SCAN (PAW, 480 eV). A barrier joins r²SCAN's Fermi level to the bulk's HSE06 band edges through the electrostatic potential in that middle, with spin–orbit coupling in the valence edge. It is the named face's, and the interface energy is the mean of that face's and the opposite one's. The interface energy is against the bulk semiconductor and the strained contact, whose strain energy is the learned potential's, at the chemical potentials given, which are in the middle of any range that is left free, and against the pure element for any added atoms. That with no reservoir has each cell at the potentials that favour it least, of those that the two crystals allow. A relaxation has settled once its forces are under 0.12 eV/Å and the next step promises under 0.03 eV, or once they are under 0.35 eV/Å and two steps have gained under 0.03 eV.", "check_against_measurements": {"summary": "This method failed its comparison with measurements on such contacts. Against 8 published barriers of cleanly laid or reacted contacts on bare 6H-SiC, it was 0.39 eV off (root mean square), and 0.18 eV too high on average. Seven more, on oxygen-covered 3C-SiC, were 0.71 eV too low. Over all 15, the difference between two contacts was 0.51 eV off, which is worse than the 0.41 eV of predicting none, and had the right sign in only 12 of 23 pairs that differ by 0.2 eV or more. Most compounds, and interface energies, are unchecked. The calculated gaps are 0.11 to 0.14 eV under the measured ones in Hara's thesis (Kyoto University). So these values are this method's, and aren't known to be a real contact's.", "properties": {}}, "notes": ["with one cell, the barrier is that of the arrangement found, and another search could give a different one", "on this polar face the barrier is rough, as the potential's slope in the semiconductor's middle is followed in a straight line to the face", "every interface is clean and at 0 K; the search lets the outer 3 to 4 Å of each crystal mix, which for a reactive metal can take up most or all of the contact, as that may be only 11 Å thick", "the search is short and can miss the lowest arrangement, and the barriers have no image lowering or band bending", "the k-mesh is shifted to leave out the zone's centre, so states at a band's very edge aren't sampled; a negative barrier means that the Fermi level lies in the band, and its size is rough", "VASP supplied the band edges' small steps from the k-mesh to the true extrema, and the spin–orbit shift", "the search could add or remove outer atoms, so the element that meets the contact needn't be the one that usually ends this face"], "electron_barrier_eV": 2.55, "hole_barrier_eV": 0.58, "hse06_band_gap_eV": 3.14, "interface_energy_J_per_m2": 1.63, "interface_energy_with_no_reservoir_J_per_m2": 1.63, "values_are": "means over the cells", "cells_without_a_result": 0, "barrier_standard_error_eV": 0.27, "barrier_standard_error_is": "from the 0.27 eV by which such a contact's cells usually scatter", "chemical_potentials_against_the_elements_eV": {"Si": -0.36, "C": -0.36, "Sc": -0.98, "Al": -0.33}, "cells": [{"contact_face": "(111)", "contact_strains_percent": [6.5, 6.5], "area_angstrom2": 32.8, "formula": "C36Al18Sc6Si36", "electron_barrier_eV": 2.55, "hole_barrier_eV": 0.58, "interface_energy_J_per_m2": 1.63, "rough_electron_barrier_at_the_opposite_face_eV": 0.94, "k_mesh": [6, 6, 1], "largest_force_eV_per_angstrom": 0.106, "relaxation_settled": true, "thickest_mixed_layer_angstrom": 0.0, "contact_atoms": 24, "contact_atoms_over_3.6_angstrom_from_the_semiconductors": 16, "structure_from_the_learned_potential": {"lattice_angstrom": [[6.152, 0.0, 0.0], [3.076, 5.327, 0.0], [1.539, 0.869, 36.525]], "species": ["Al", "Al", "Al", "Sc", "Al", "Al", "Al", "Sc", "Si", "Si", "Si", "Si", "C", "C", "C", "C", "Si", "Si", "Si", "Si", "C", "C", "C", "C", "Si", "Si", "Si", "Si", "C", "C", "C", "C", "Si", "Si", "Si", "Si", "C", "C", "C", "C", "Si", "Si", "Si", "Si", "C", "C", "C", "C", "Si", "Si", "Si", "Si", "C", "C", "C", "C", "Si", "Si", "Si", "Si", "C", "C", "C", "C", "Si", "Si", "Si", "Si", "C", "C", "C", "C", "Si", "Si", "Si", "Si", "C", "C", "C", "C", "Al", "Al", "Al", "Sc", "Sc", "Al", "Al", "Al", "Al", "Al", "Al", "Sc", "Al", "Al", "Al", "Sc"], "cartesian_positions_angstrom": [[6.177, 1.782, -14.896], [4.626, 4.467, -14.898], [3.072, 1.779, -14.898], [7.7, 4.451, -14.916], [4.623, 0.972, -12.622], [6.111, 3.533, -12.62], [3.146, 3.524, -12.622], [1.549, 0.893, -12.566], [7.691, 2.697, -10.422], [9.204, 5.316, -10.422], [6.179, 5.314, -10.42], [4.616, 2.666, -10.387], [1.54, 0.891, -9.847], [3.076, 3.556, -9.754], [4.615, 0.889, -9.754], [6.154, 3.554, -9.752], [1.538, 0.892, -7.894], [3.076, 3.556, -7.855], [6.152, 3.555, -7.854], [4.614, 0.891, -7.855], [3.07, 1.776, -7.264], [4.613, 4.45, -7.264], [6.156, 1.776, -7.264], [7.689, 4.443, -7.251], [3.074, 1.776, -5.353], [4.614, 4.444, -5.352], [6.154, 1.775, -5.352], [7.69, 4.44, -5.347], [4.614, 0.889, -4.728], [6.151, 3.552, -4.728], [1.538, 0.889, -4.725], [3.077, 3.552, -4.728], [4.614, 0.888, -2.832], [6.152, 3.552, -2.832], [1.538, 0.888, -2.832], [3.076, 3.552, -2.832], [0.0, 0.0, -2.209], [7.69, 2.664, -2.209], [6.152, 5.327, -2.209], [4.614, 2.664, -2.209], [0.0, 0.0, -0.315], [7.69, 2.664, -0.315], [6.152, 5.327, -0.315], [4.614, 2.664, -0.315], [4.614, 0.888, 0.315], [6.152, 3.552, 0.315], [1.538, 0.888, 0.315], [3.076, 3.552, 0.315], [4.614, 0.888, 2.203], [6.152, 3.552, 2.203], [1.538, 0.888, 2.203], [3.076, 3.552, 2.203], [3.076, 1.776, 2.826], [4.614, 4.44, 2.826], [6.152, 1.776, 2.826], [7.69, 4.44, 2.826], [3.076, 1.775, 4.728], [4.614, 4.439, 4.728], [6.151, 1.776, 4.728], [7.688, 4.438, 4.728], [4.614, 0.886, 5.352], [6.151, 3.55, 5.356], [1.536, 0.886, 5.352], [3.075, 3.551, 5.352], [3.075, 3.549, 7.253], [4.613, 0.885, 7.253], [1.538, 0.885, 7.253], [6.151, 3.549, 7.263], [3.075, 0.002, 7.862], [4.608, 2.658, 7.862], [1.542, 2.658, 7.862], [-0.001, -0.003, 7.874], [6.151, 5.32, 9.779], [4.617, 2.662, 9.778], [7.686, 2.662, 9.779], [0.0, -0.004, 9.794], [6.151, 3.548, 10.332], [4.615, 0.883, 10.378], [3.076, 3.549, 10.379], [1.537, 0.884, 10.38], [3.091, 3.489, 12.401], [4.577, 0.914, 12.402], [1.591, 0.908, 12.402], [6.169, 3.548, 12.494], [0.008, -0.003, 14.697], [3.086, 0.055, 14.683], [4.577, 2.634, 14.684], [1.6, 2.632, 14.687], [6.164, 1.781, 17.001], [7.692, 4.431, 17.002], [4.631, 4.434, 17.004], [3.088, 1.771, 17.007], [3.087, 3.553, 19.305], [1.544, 0.88, 19.308], [4.63, 0.881, 19.309], [6.162, 3.545, 19.32]]}, "structure_relaxed_in_r2scan": {"lattice_angstrom": [[6.152, 0.0, 0.0], [3.076, 5.327, 0.0], [1.545, 0.876, 36.527]], "species": ["Al", "Al", "Al", "Sc", "Al", "Al", "Al", "Sc", "Si", "Si", "Si", "Si", "C", "C", "C", "C", "Si", "Si", "Si", "Si", "C", "C", "C", "C", "Si", "Si", "Si", "Si", "C", "C", "C", "C", "Si", "Si", "Si", "Si", "C", "C", "C", "C", "Si", "Si", "Si", "Si", "C", "C", "C", "C", "Si", "Si", "Si", "Si", "C", "C", "C", "C", "Si", "Si", "Si", "Si", "C", "C", "C", "C", "Si", "Si", "Si", "Si", "C", "C", "C", "C", "Si", "Si", "Si", "Si", "C", "C", "C", "C", "Al", "Al", "Al", "Sc", "Sc", "Al", "Al", "Al", "Al", "Al", "Al", "Sc", "Al", "Al", "Al", "Sc"], "cartesian_positions_angstrom": [[6.144, 1.776, -14.945], [4.605, 4.441, -14.945], [3.068, 1.778, -14.94], [7.678, 4.439, -14.998], [4.61, 0.9, -12.663], [6.122, 3.54, -12.67], [3.078, 3.55, -12.663], [1.528, 0.885, -12.562], [7.7, 2.698, -10.42], [9.202, 5.314, -10.417], [6.184, 5.321, -10.42], [4.624, 2.67, -10.406], [1.541, 0.891, -9.848], [3.086, 3.552, -9.735], [4.619, 0.898, -9.735], [6.159, 3.557, -9.741], [1.542, 0.891, -7.9], [3.081, 3.554, -7.854], [6.157, 3.555, -7.857], [4.618, 0.892, -7.854], [3.073, 1.774, -7.254], [4.619, 4.449, -7.256], [6.162, 1.776, -7.256], [7.694, 4.443, -7.242], [3.074, 1.775, -5.352], [4.616, 4.446, -5.352], [6.158, 1.776, -5.352], [7.692, 4.441, -5.347], [4.615, 0.891, -4.729], [6.152, 3.552, -4.729], [1.539, 0.889, -4.724], [3.079, 3.552, -4.729], [4.614, 0.888, -2.832], [6.152, 3.552, -2.832], [1.538, 0.888, -2.832], [3.076, 3.552, -2.832], [0.0, 0.0, -2.209], [7.69, 2.664, -2.209], [6.152, 5.327, -2.209], [4.614, 2.664, -2.209], [0.0, 0.0, -0.315], [7.69, 2.664, -0.315], [6.152, 5.327, -0.315], [4.614, 2.664, -0.315], [4.614, 0.888, 0.315], [6.152, 3.552, 0.315], [1.538, 0.888, 0.315], [3.076, 3.552, 0.315], [4.614, 0.888, 2.203], [6.152, 3.552, 2.203], [1.538, 0.888, 2.203], [3.076, 3.552, 2.203], [3.076, 1.776, 2.826], [4.614, 4.44, 2.826], [6.152, 1.776, 2.826], [7.69, 4.44, 2.826], [3.076, 1.775, 4.731], [4.614, 4.438, 4.73], [6.151, 1.775, 4.73], [7.689, 4.438, 4.73], [4.615, 0.886, 5.352], [6.152, 3.551, 5.355], [1.536, 0.886, 5.352], [3.076, 3.552, 5.352], [3.076, 3.549, 7.251], [4.613, 0.887, 7.251], [1.538, 0.887, 7.251], [6.151, 3.55, 7.258], [3.076, 0.004, 7.863], [4.608, 2.659, 7.864], [1.543, 2.659, 7.863], [0.0, -0.002, 7.879], [6.152, 5.321, 9.772], [4.617, 2.663, 9.773], [7.686, 2.664, 9.771], [0.001, -0.002, 9.796], [6.151, 3.549, 10.325], [4.611, 0.886, 10.391], [3.075, 3.546, 10.391], [1.543, 0.889, 10.393], [3.099, 3.538, 12.401], [4.618, 0.902, 12.402], [1.556, 0.888, 12.404], [6.172, 3.551, 12.455], [0.014, -0.001, 14.668], [3.089, 0.056, 14.65], [4.58, 2.635, 14.648], [1.603, 2.632, 14.648], [6.162, 1.759, 16.963], [7.705, 4.439, 16.962], [4.612, 4.443, 16.964], [3.085, 1.772, 16.97], [3.076, 3.558, 19.264], [1.531, 0.874, 19.265], [4.629, 0.869, 19.263], [6.154, 3.543, 19.276]]}}], "run_times": ["structure search with the learned potential PET-MAD (96 atoms): 342 s on 16 vCPUs (Intel Xeon).", "r²SCAN relaxation in our DFT code (96 atoms): 137 s on 16 vCPUs (Intel Xeon).", "r²SCAN single point in our DFT code (96 atoms): 140 s on 16 vCPUs (AMD EPYC)."]}